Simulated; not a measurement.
{"reaction": "SiH3(SiMe3) → SiH2 + SiHMe3", "what": "Reductive elimination of H–SiMe3 from (trimethylsilyl)silane, in the gas", "ligands": {"SiMe3": "trimethylsilyl"}, "about": "Each species is calculated as one uncharged molecule in vacuum, in its lowest form found, whatever its form in a real solid, liquid or vapour. Molecules are chosen to fill series, and some have never been made.", "series": ["Reductive elimination of H–SiMe3 from MH3(SiMe3), in the gas", "Reductive elimination of H–X from SiH3X, in the gas"], "method": {"program": "The DFT code, in Gaussian basis sets, with all electrons and scalar relativity (X2C).", "structures": "Shapes, conformers and spins were searched with the learned potential OrbMol-v2. The lowest few of each spin were then relaxed in PBE0-D3(BJ), which also gave the harmonic vibrations. That used x2c-TZVPPall on C and H, and the energies' basis on other atoms.", "energies": "Single points on those structures, each with a search for lower electronic states, in x2c-TZVPPall (quadruple zeta from K on) with added diffuse functions, and with no counterpoise correction. Open shells are unrestricted, and so is a singlet where that lowers it. Each species has the spin that is lowest in ωB97M-V, which is the main method. ωB97M(2) is a double hybrid.", "CCSD(T)": "On restricted Hartree–Fock orbitals, in x2c-TZVPPall, plus MP2's change on going to x2c-QZVPPall with added diffuse functions. Hf to Hg instead have cc-pwCVTZ-PP and cc-pwCVQZ-PP, with core potentials. The valence is correlated, with any shells just under it, and the rest is frozen. It isn't extrapolated to a complete basis.", "thermal_terms": "An ideal gas at 1 bar, of rigid rotors with PBE0-D3(BJ)'s unscaled harmonic vibrations. The entropy of modes under about 100 cm⁻¹ is damped by Grimme's formula. Only one conformer counts, so entropies and free energies of floppy molecules are rough. All the methods share these terms, and the spin–orbit shift.", "charges_and_bond_orders": "Intrinsic charges and spin populations come from the DFT code's own form of intrinsic atomic orbitals, and bond orders are Wiberg–Mayer indices in similar orbitals.", "spin_orbit_coupling": "Only degenerate radicals' first-order lowering is counted, from their PBE0 orbitals, or for a free atom from the DFT code's built-in PBE atom."}, "check_against_measurements": "On 16 measured enthalpies of reductive elimination (of H2, CH4, SiH4 or a halogen, mostly from groups 13 and 14), ωB97M-V is off by a mean of 11 kJ/mol (3.7%), and passes the marks that were set beforehand. Its changes between like molecules are 14% off, and 16 of the 16 clear ones have the right sign. The other methods' mean errors are PBE0-D3(BJ) 2.6% on 17, r²SCAN-D4 5.1% on 17, ωB97M(2) 2.3%, CCSD(T) 2.1% on 17. Cases that the two ωB97M functionals were probably fitted to don't count for those.", "check_of_the_search": "Of 139 random reactions that were searched again, with 2.5 times the effort and other random starts, 0 of 263 species and 2 of 32 saddles came out over 4 kJ/mol lower. The largest fall in a barrier was 41 kJ/mol (13%). The reaction enthalpies moved by a mean of 0.1 kJ/mol (0.04%). That leaves out 1 whose repeat hadn't ended.", "products_less_reactants": {"enthalpy_at_298_K_kJ_per_mol": {"ωB97M-V": 214.1, "PBE0-D3(BJ)": 243.8, "r²SCAN-D4": 244.8, "ωB97M(2)": 218.6, "CCSD(T)": 219.1}, "agreement": "The 5 values agree on its sign. They span 31 kJ/mol, or 14% of ωB97M-V's.", "its_parts_kJ_per_mol": {"ωB97M-V electronic energy": 224.8, "spin–orbit shift": 0.0, "PBE0-D3(BJ) zero-point energy": -13.3, "heating to 298 K": 2.6}, "PBE0-D3(BJ)_entropy_at_298_K_J_per_mol_K": 148, "ωB97M-V_Gibbs_energy_at_1_bar_kJ_per_mol": {"298 K": 170, "500 K": 140, "700 K": 110}, "D3(BJ)_dispersion's_part_of_PBE0's_value_kJ_per_mol": 10.2}, "barrier": {"path": "One step, in the reactant's spin, in which a hydrogen moves from the centre to the ligand, which leaves. No other mechanism was searched, and one may be faster.", "search": "It's the lowest found in 16 tries with the learned potential OrbMol-v2, refined in ωB97M-V. It was followed downhill to both sides in ωB97M-V too.", "check_against_measurements": "A check on 9 measured activation energies (of β-hydride elimination from alkyls of B, Al and Ga, and of the decay of SiH4, Si2H6 and GeH4) missed its marks, as only 5 gave a saddle in PBE0. With ωB97M-V added for such saddles, 9 of the same cases give one, and ωB97M-V is off by a mean of 10 kJ/mol (6.3%), and most on Si2H6, whose saddle lies under its products. Its changes between like molecules are 83% off, and too few are clear for a verdict.", "notes": ["PBE0-D3(BJ) gave no saddle here that could be followed down to both sides, so for this barrier the structures and vibrations of the saddle and the reactants are ωB97M-V's.", "In enthalpy the saddle lies below the separate products, so parting those takes more than this barrier."], "from_the_separate_reactants_to_the_saddle_without_tunnelling": {"enthalpy_at_298_K_kJ_per_mol": {"ωB97M-V": 155.2, "PBE0-D3(BJ)": 154.5, "r²SCAN-D4": 151.7, "ωB97M(2)": 161.2, "CCSD(T)": 162.4}, "agreement": "The 5 values agree on its sign. They span 11 kJ/mol, or 7% of ωB97M-V's.", "its_parts_kJ_per_mol": {"ωB97M-V electronic energy": 161.1, "spin–orbit shift": 0.0, "ωB97M-V zero-point energy": -4.7, "heating to 298 K": -1.2}, "ωB97M-V_entropy_at_298_K_J_per_mol_K": 1, "ωB97M-V_Gibbs_energy_at_1_bar_kJ_per_mol": {"298 K": 155, "500 K": 155, "700 K": 156}, "D3(BJ)_dispersion's_part_of_PBE0's_value_kJ_per_mol": -0.9}, "saddle_in_ωB97M-V_with_PBE0's_charges_and_orders": {"imaginary_wavenumber_cm⁻¹": 347, "breaking": [{"bond": "Si–H", "length_Å": 1.615, "order": 0.66}, {"bond": "Si–Si", "length_Å": 2.432, "order": 0.62}], "forming": [{"bond": "Si–H", "length_Å": 1.772, "order": 0.32}], "moving_hydrogen's_intrinsic_charge_e": -0.03, "centre's_intrinsic_charge_e": -0.03, "atoms_Å": "Si 0.000 0.000 0.000; H -0.259 -1.361 -0.554; H 0.822 0.680 -1.043; H 1.399 -0.610 0.530; C -0.234 -0.863 3.199; Si 1.085 -0.032 2.176; C 2.716 -0.873 2.566; C 1.303 1.799 2.449; H -0.460 -1.854 2.801; H -1.154 -0.282 3.197; H 0.112 -0.989 4.227; H 2.669 -1.945 2.367; H 3.532 -0.456 1.975; H 2.959 -0.737 3.623; H 1.895 2.239 1.645; H 1.833 1.977 3.388; H 0.342 2.309 2.478"}}, "rates": {"method": "Transition-state theory for this one path, with no tunnelling or recrossing. It's capped where the step or its reverse would outrun the collisions of hard spheres 5 Å across. It's the forward rate alone, in the high-pressure limit, so a small molecule at a reactor's pressure can be far slower, and a surface far faster. The rates aren't checked against measurements, and an error of 10 kJ/mol changes one 8-fold at 300 °C. The methods share their entropies, whose error can be tenfold too, and isn't in the spread.", "200 °C": {"log10_of_the_rate_per_s": {"ωB97M-V": -5.9, "PBE0-D3(BJ)": -9.2, "r²SCAN-D4": -9.3, "ωB97M(2)": -6.4, "CCSD(T)": -6.5}, "spread_across_methods_in_powers_of_ten": 3.4, "in_ωB97M-V": {"set_by": "the products' parting", "ΔH_kJ_per_mol": 213, "log10_of_the_prefactor_of_exp(−ΔH/RT)_per_s": 17.5}}, "300 °C": {"log10_of_the_rate_per_s": {"ωB97M-V": -1.8, "PBE0-D3(BJ)": -4.5, "r²SCAN-D4": -4.6, "ωB97M(2)": -2.3, "CCSD(T)": -2.3}, "spread_across_methods_in_powers_of_ten": 2.8, "in_ωB97M-V": {"set_by": "the products' parting", "ΔH_kJ_per_mol": 211, "log10_of_the_prefactor_of_exp(−ΔH/RT)_per_s": 17.4}}, "400 °C": {"log10_of_the_rate_per_s": {"ωB97M-V": 1.0, "PBE0-D3(BJ)": -1.3, "r²SCAN-D4": -1.4, "ωB97M(2)": 0.6, "CCSD(T)": 0.5}, "spread_across_methods_in_powers_of_ten": 2.4, "in_ωB97M-V": {"set_by": "the products' parting", "ΔH_kJ_per_mol": 210, "log10_of_the_prefactor_of_exp(−ΔH/RT)_per_s": 17.3}}}, "species": [{"species": "SiH3(SiMe3)", "name": "(trimethylsilyl)silane", "formula": "C3H12Si2", "spin": "singlet", "starts_relaxed": {"by the learned potential": 16, "by DFT, until clearly higher": 1}, "in_PBE0-D3(BJ)": {"bonds_to_the_centre": [{"ligand": "H", "count": 3, "distances_Å": {"Si–H": 1.491}, "bond_order": 0.97, "relaxed_force_constant_N_per_m": 274, "ligand's_intrinsic_charge_e": -0.11}, {"ligand": "SiMe3", "count": 1, "distances_Å": {"Si–Si": 2.347}, "bond_order": 0.94, "relaxed_force_constant_N_per_m": 164, "ligand's_intrinsic_charge_e": 0.07}], "angles_degrees": {"H–Si–H": [107], "H–Si–Si": [111]}, "centre's_charge_e": {"intrinsic": 0.24}, "dipole_moment_D": 1.29, "highest_filled_level_eV": -7.51, "orbital_gap_eV": 7.21, "zero_point_energy_kJ_per_mol": 355.3, "entropy_at_298_K_J_per_mol_K": 391, "strongest_harmonic_infrared_bands_[cm⁻¹,km/mol]": [[840, 366], [858, 91], [940, 91], [2191, 178], [2195, 105]], "atoms_Å": "Si 0.000 0.000 0.000; H -0.225 -1.430 -0.357; H -1.245 0.748 -0.337; H 1.085 0.517 -0.882; C -0.847 -0.421 3.324; Si 0.556 0.242 2.267; C 2.128 -0.721 2.624; C 0.828 2.062 2.642; H -1.027 -1.479 3.124; H -1.776 0.120 3.134; H -0.607 -0.316 4.385; H 1.998 -1.784 2.412; H 2.962 -0.357 2.020; H 2.406 -0.620 3.676; H 1.638 2.474 2.038; H 1.089 2.200 3.694; H -0.072 2.647 2.440"}}, {"species": "SiH2", "name": "silylene", "formula": "H2Si", "spin": "singlet", "spins_tried": ["singlet", "triplet"], "starts_relaxed": {"by the learned potential": 14, "by DFT, until clearly higher": 6}, "in_PBE0-D3(BJ)": {"bonds_to_the_centre": [{"ligand": "H", "count": 2, "distances_Å": {"Si–H": 1.525}, "bond_order": 0.98, "relaxed_force_constant_N_per_m": 239, "ligand's_intrinsic_charge_e": -0.12}], "angles_degrees": {"H–Si–H": [91]}, "centre's_charge_e": {"intrinsic": 0.23, "Bader": 1.36}, "dipole_moment_D": 0.16, "highest_filled_level_eV": -6.89, "orbital_gap_eV": 3.77, "zero_point_energy_kJ_per_mol": 30.5, "entropy_at_298_K_J_per_mol_K": 208, "strongest_harmonic_infrared_bands_[cm⁻¹,km/mol]": [[1009, 74], [2042, 479]], "atoms_Å": "Si 0.000 0.000 0.000; H -1.239 -0.856 0.246; H 0.580 -1.053 -0.939"}}, {"species": "SiHMe3", "name": "trimethylsilane", "formula": "C3H10Si", "smiles": "C[SiH](C)C", "spin": "singlet"}], "run_times": ["search over shapes, conformers and spins, with the learned potential OrbMol-v2, 3 runs (3 to 17 atoms): 11 to 22 s each on 4 vCPUs (AMD EPYC).", "PBE0-D3(BJ) relaxations and vibrations, in the DFT code (17 atoms): 65 s on 8 vCPUs (AMD EPYC).", "single points in four functionals, with PBE0's charges and bond orders, in the DFT code, 3 runs (17 atoms): 49 to 78 s each on 8 vCPUs (AMD EPYC).", "PBE0-D3(BJ) relaxations and vibrations, in the DFT code, 2 runs (3 to 14 atoms): 22 to 23 s each on 4 vCPUs (AMD EPYC, Intel Xeon).", "single points in four functionals, with PBE0's charges and bond orders, in the DFT code, 2 runs (3 to 14 atoms): 11 to 44 s each on 4 vCPUs (AMD EPYC).", "CCSD(T) in a triple-zeta basis, and MP2 in a quadruple-zeta one, in the DFT code, 4 runs (14 to 17 atoms): 29 to 156 s each on 16 vCPUs (Intel Xeon).", "CCSD(T) in a triple-zeta basis, and MP2 in a quadruple-zeta one, in the DFT code (3 atoms): 5 s on 4 vCPUs (AMD EPYC).", "search for the saddle point, with the learned potential OrbMol-v2 (17 atoms): 183 s on 4 vCPUs (AMD EPYC).", "PBE0-D3(BJ) saddle search and vibrations, in the DFT code (17 atoms): 269 s on 8 vCPUs (AMD EPYC).", "ωB97M-V saddle search, relaxations and vibrations, in the DFT code (17 atoms): 383 s on 8 vCPUs (AMD EPYC)."]}